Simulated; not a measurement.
{"formula": "K2Y2Sb2S9", "space_group": "Pba2", "property": "electric field gradients and quadrupole couplings", "method": {"name": "r²SCAN", "program": "dft", "known_error": "In our tests on 74 crystals, 83 quadrupole couplings of various elements lay typically 10% from the measured ones, and within 25% four times in five, though small ones can be far off."}, "notes": ["The gradients are for atoms at rest. Vzz is the tensor's principal value of largest size. A coupling is the size of eQVzz/h, for the isotope's tabulated quadrupole moment Q (Stone, IAEA, INDC(NDS)-0833, 2021). A site's number counts its element's sites in the structure's order.", "Spin–orbit coupling is left out, which can move the gradients at and beside Sb. In our tests it moved some heavy elements' by next to nothing, and Bi's in Bi₂Se₃ by over half.", "The remaining notes are on the crystal's structure and ground state.", "The gap in r²SCAN is typically 20 to 30% too narrow, by our tests."], "caution": "Some of these results are doubtful; see the notes after them.", "structure": {"cell": {"a": 11.016, "b": 16.724, "c": 4.016}, "sites": [["K", "4c", 0.2149, 0.442, 0], ["Y", "4c", 0.1143, 0.7055, 0.002], ["Sb", "4c", 0.0574, 0.1187, 0.4476], ["S", "2a", 0, 0, 0.0304], ["S", "4c", 0.0106, 0.3744, 0.4973], ["S", "4c", 0.1185, 0.2175, 0.0078], ["S", "4c", 0.1482, 0.8224, 0.4954], ["S", "4c", 0.1753, 0.5932, 0.5104]], "relaxed_in": "r²SCAN", "starting_structure": "a guess, made by putting other elements into another crystal's structure, and relaxing or resizing it with learned potentials"}, "values": {"sites": {"K": {"Vzz_1e21_V_per_m2": 0.37, "asymmetry": 1.0, "isotope": "39K", "quadrupole_coupling_size_MHz": 0.544, "highest_NQR_line_MHz": 0.314}, "Y": {"Vzz_1e21_V_per_m2": 2.24, "asymmetry": 0.64}, "Sb": {"Vzz_1e21_V_per_m2": -16.4, "asymmetry": 0.35, "Vzz_axis": "at 39° to its shortest bond (to S)", "isotope": "121Sb", "quadrupole_coupling_size_MHz": 215, "highest_NQR_line_MHz": 63.1}, "S1": {"Vzz_1e21_V_per_m2": -11.1, "asymmetry": 0.55, "isotope": "33S", "quadrupole_coupling_size_MHz": 18.6, "highest_NQR_line_MHz": 9.74}, "S2": {"Vzz_1e21_V_per_m2": 25.2, "asymmetry": 0.1, "isotope": "33S", "quadrupole_coupling_size_MHz": 42.2, "highest_NQR_line_MHz": 21.1}, "S3": {"Vzz_1e21_V_per_m2": 9.1, "asymmetry": 0.32, "isotope": "33S", "quadrupole_coupling_size_MHz": 15.3, "highest_NQR_line_MHz": 7.76}, "S4": {"Vzz_1e21_V_per_m2": 12.7, "asymmetry": 0.03, "isotope": "33S", "quadrupole_coupling_size_MHz": 21.4, "highest_NQR_line_MHz": 10.7}, "S5": {"Vzz_1e21_V_per_m2": 25.7, "asymmetry": 0.07, "isotope": "33S", "quadrupole_coupling_size_MHz": 43.1, "highest_NQR_line_MHz": 21.5}}}, "ground_state": {"method": "r²SCAN", "program": "dft", "energy_above_hull_meV_per_atom": 0, "magnetic_order": "none"}, "notes_on_the_results": {"notes": ["By Löwdin's projections, Sb's p orbital along the axis of Vzz holds 0.87 electrons, and the two across it 0.76 each on average. These counts move charge from anions to cations, so they compare only between sites with like neighbours, and to about 0.03 electron. In our tests an imbalance of under 0.2 electron followed the gradient poorly.", "Where the asymmetry is near 1, Vzz's sign and axis say little."]}, "run_times": {"this_property": ["r²SCAN single point with electric field gradients (30 atoms, 60 k-points): 19 s on 16 vCPUs (Intel Xeon).", "r²SCAN single point (30 atoms, 60 k-points): 38 s on 16 vCPUs (Intel Xeon).", "Together these used 15 vCPU-minutes."]}}